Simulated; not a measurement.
{"formula": "Ag2CuAsO4", "space_group": "P1", "property": "band gap", "method": {"name": "HSE06, without phonons or spin–orbit coupling, but for the values that name the coupling", "program": "dft", "known_error": "In our tests on 80 compounds of Cu or Ag, HSE06 missed the measured gap by 0.35 eV on average, and was usually too narrow."}, "notes": ["HSE06's band edges were sought on its k-mesh, at points where the ground state's bands lie at or near their edges, and where its own levels pointed to a narrower gap. So a place that symmetry doesn't fix is usually taken from those bands, and is only rough.", "Coordinates of k are in the reciprocal axes of the conventional cell.", "The remaining notes are on the crystal's structure and ground state.", "r²SCAN binds monovalent Cu in oxides too weakly against divalent Cu and the metal, by about 0.1 eV for each Cu atom in our test against measurement. So it makes Cu₂O unstable against CuO and Cu, though the real one is stable."], "structure": {"cell": {"a": 4.998, "b": 5.058, "c": 5.294, "alpha": 63.7, "beta": 64.95, "gamma": 85.22}, "sites": [["Ag", "1a", 0, 0, 0], ["Ag", "1a", 0.1661, 0.7502, 0.5344], ["Cu", "1a", 0.3814, 0.6061, 0.9755], ["As", "1a", 0.7407, 0.3126, 0.4837], ["O", "1a", 0.0924, 0.2628, 0.2618], ["O", "1a", 0.5272, 0.9908, 0.6308], ["O", "1a", 0.6147, 0.5976, 0.2576], ["O", "1a", 0.753, 0.3794, 0.7667]], "relaxed_in": "r²SCAN", "starting_structure": "a calculated one from the Alexandria database"}, "values": {"band_gap_eV": 1.1, "gap_type": "indirect", "valence_top_at": "near k = (0.53, −0.32, 0.17)", "conduction_bottom_at": "Γ", "least_direct_gap_eV": 1.69, "least_direct_gap_at": "Γ", "band_gap_with_spin_orbit_eV": 1.08}, "ground_state": {"method": "r²SCAN", "program": "dft", "energy_above_hull_meV_per_atom": 71, "band_gap_eV": 0.32, "magnetic_order": "none"}, "notes_on_the_results": {"notes": ["The gap with spin–orbit coupling is HSE06's, less the 0.02 eV that the coupling takes from the gap in r²SCAN on this structure."]}, "run_times": {"this_property": ["HSE06 single point with band energies (8 atoms, 150 k-points, bands at 2 k-points): 25 s on 16 vCPUs (AMD EPYC).", "r²SCAN+SOC single point with band energies (8 atoms, 150 k-points, with a search for the band edges over many further k-points): 29 s on 16 vCPUs (AMD EPYC).", "Together these used 14 vCPU-minutes.", "Of these, the runs added for a study of the band edges with spin–orbit coupling (methods run: r²SCAN+SOC) used 7.7 vCPU-minutes.", "A calculation may also rest on runs that weren't added for it."]}}